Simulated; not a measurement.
{"formula": "Fe2F5·2H2O", "space_group": "C2/c", "property": "electric field gradients and quadrupole couplings", "method": {"name": "r²SCAN+U (U = 2.5 eV on Fe)", "program": "dft", "known_error": "In our tests on 74 crystals, none a known magnet or with a U, 83 quadrupole couplings lay typically 10% from the measured ones, but small ones can be far off, and in four salts with nearly degenerate d orbitals Fe's Mössbauer splittings were mostly 1.6 to 3 times too large."}, "notes": ["The gradients are for atoms at rest. Vzz is the tensor's principal value of largest size. A coupling is the size of eQVzz/h, for the isotope's tabulated quadrupole moment Q (Stone, IAEA, INDC(NDS)-0833, 2021). A site's number counts its element's sites in the structure's order.", "The gradients are those of the magnetic state, whose order, uneven filling of the orbitals or slight distortion can give a site a gradient or an asymmetry that the structure's symmetry forbids. Where it makes a site's atoms differ, the largest is given. An NQR line leaves out the hyperfine field of that order, which would split it.", "Our tests had no ²H. Where water or a CH₃, NH₃ or NH₄ group turns, a measured coupling is an average, and can be far smaller.", "The remaining notes are on the crystal's structure and ground state.", "In our tests on five chlorides and bromides, the gap in r²SCAN with a U was up to 1.5 eV too narrow. We have tested no fluoride, whose gap may be several eV too narrow.", "r²SCAN+U can choose the wrong magnetic order, or give one to a crystal that really has none.", "With a U, an order of the d orbitals can distort a crystal far more than it really does."], "caution": "The crystal's structure or ground state is in some doubt; see the notes after the results.", "structure": {"cell": {"a": 13.242, "b": 6.562, "c": 7.48, "beta": 123.98}, "sites": [["Fe", "4a", 0, 0, 0], ["Fe", "4c", 0.25, 0.25, 0], ["O", "8f", 0.1875, 0.4478, 0.438], ["H", "8f", 0.1608, 0.3716, 0.3077], ["H", "8f", 0.1654, 0.3664, 0.5198], ["F", "4e", 0, 0.0842, 0.25], ["F", "8f", 0.124, 0.2021, 0.669], ["F", "8f", 0.1256, 0.1996, 0.0774]], "relaxed_in": "r²SCAN+U (U = 2.5 eV on Fe)", "starting_structure": "a measured one from the Crystallography Open Database"}, "values": {"sites": {"Fe1": {"Vzz_1e21_V_per_m2": 2.78, "asymmetry": 0.33}, "Fe2": {"Vzz_1e21_V_per_m2": 22.1, "asymmetry": 0.18}, "O": {"Vzz_1e21_V_per_m2": -16.1, "asymmetry": 0.6, "Vzz_axis": "at 90° to the line to its nearest atom, an H", "isotope": "17O", "quadrupole_coupling_size_MHz": 9.95, "highest_NQR_line_MHz": 2.81}, "H1": {"Vzz_1e21_V_per_m2": 3.88, "asymmetry": 0.14, "isotope": "2H", "quadrupole_coupling_size_MHz": 0.268, "highest_NQR_line_MHz": 0.21}, "H2": {"Vzz_1e21_V_per_m2": 3.78, "asymmetry": 0.14, "isotope": "2H", "quadrupole_coupling_size_MHz": 0.261, "highest_NQR_line_MHz": 0.205}, "F1": {"Vzz_1e21_V_per_m2": 10.3, "asymmetry": 0.18}, "F2": {"Vzz_1e21_V_per_m2": 7.22, "asymmetry": 0.79}, "F3": {"Vzz_1e21_V_per_m2": 7.78, "asymmetry": 0.74}}}, "ground_state": {"method": "r²SCAN+U", "program": "dft", "energy_above_hull_meV_per_atom": 1, "magnetic_order": "antiferromagnetic", "kind_of_order_is_decided_in_this_method": false}, "notes_on_the_results": {"notes": ["By Löwdin's projections, O's p orbital along the axis of Vzz holds 1.97 electrons, and the two across it 1.58 each on average. These counts move charge from anions to cations, so they compare only between sites with like neighbours, and to about 0.03 electron. In our tests such counts followed large changes of a gradient, but not always those of about 10%.", "The remaining notes are on the crystal's structure and ground state.", "The crystal's structure is within 0.1 Å of space group Imma.", "The crystal's relaxation began in space group Imma with 26 atoms in the primitive cell, and didn't keep that symmetry.", "The magnetic order is undecided, since the lowest states are too close to rank with confidence.", "The electrons with a U may settle in several states, and this is the lowest that a search found in this cell."]}, "run_times": {"this_property": ["r²SCAN+U single point with electric field gradients (26 atoms, 144 k-points, spin-polarised): 78 s on 16 vCPUs (AMD EPYC).", "r²SCAN+U single point (26 atoms, 144 k-points, spin-polarised): 65 s on 16 vCPUs (AMD EPYC).", "Together these used 38 vCPU-minutes."]}}